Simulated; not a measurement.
{"formula": "TeO2", "space_group": "P4_12_12", "property": "point defect", "of": {"defect": "interstitial Li"}, "method": {"name": "r²SCAN supercell at one k-point, searched from several starting structures in PBEsol, corrected for its size, and set against HSE06's band edges, with the energies of the states that are stable or nearly so from a larger supercell of 96 atoms", "program": "VASP 6.6.1, with our DFT code for the band edges and the permittivity, and pydefect 0.10.1 for the correction", "known_error": "This sort of defect wasn't checked systematically, but donors' levels deeper than 0.1 eV were 0.4 eV from measured ones on average, and anion vacancies' 0.6 eV; formation energies were 0.5 eV off for Schottky and Frenkel pairs, nearly all in halides, and a like calculation of neutral oxygen vacancies was 0.8 eV off; those tests had no larger supercell."}, "notes": ["Charges from +1 to −1 were calculated, in a supercell of 48 atoms whose images lie 9.7 Å apart. There, at one mean-value k-point, away from Γ, VASP relaxed ten defect structures with PBEsol, and then, with r²SCAN, the best at each charge that the defect held. A relaxation stops, often at its first step in the second functional, once it is predicted to gain under 4 meV more in the first or 8 meV in the second, and that gain is counted. One that runs out of steps may have up to 50 meV left. The size correction (after Kumagai and Oba) uses a static permittivity of 20 to 24 by axis.", "The remaining notes are on the crystal's structure and ground state.", "The gap in r²SCAN is typically 20 to 30% too narrow, by our tests."], "caution": "Some of these results are doubtful; see the notes after them.", "structure": {"cell": {"a": 4.845, "c": 7.704}, "sites": [["Te", "4a", 0.0299, 0.0299, 0], ["O", "8b", 0.1388, 0.262, 0.184]], "relaxed_in": "r²SCAN", "starting_structure": "a measured one from the Crystallography Open Database"}, "values": {"host_band_gap_eV": 4.16, "stable_charges": null, "transition_levels": [{"charges": "+1/0", "above_valence_band_eV": null, "below_conduction_band_eV": null}], "formation_energy_with_fermi_level_at_valence_band_top_eV": {"+1": -1.13, "0": null}, "formation_energy_with_fermi_level_in_mid_gap_eV": 0.95, "growth_for_these_energies": {"favours_the_defect": "most", "chemical_potentials_from_elements_at_0_K_eV": {"Li": -2.97}, "in_equilibrium_with": ["elemental Te", "solid Li₂Te₂O₅ from the Materials Project"]}, "unpaired_electrons": {"+1": 0, "0": 1}}, "ground_state": {"method": "r²SCAN", "program": "our DFT code", "energy_above_hull_meV_per_atom": 0, "magnetic_order": "none"}, "notes_on_the_results": {"notes": ["Aligned by the mean electrostatic potential, HSE06's valence-band top lies 0.50 eV below r²SCAN's, and its conduction-band bottom 0.25 eV above r²SCAN's, whose gap is 3.41 eV with the supercell's settings. These values leave out spin–orbit coupling, which narrows the ground state's gap by 0.09 eV. Unless it is said below, a deep level stays put while those edges move, so its depth changes by that edge's shift.", "With r²SCAN, VASP also relaxed the states that are stable or nearly so in a larger supercell, of 96 atoms whose images lie 12.4 Å apart, and corrected them likewise. That changed their energies by −0.01 eV at +1, −0.14 eV at 0, −0.02 eV at 0 with the electron trapped and +0.07 eV at −1. The results include those changes, while the structures, the relaxation that follows a capture and any other state's energy are the first cell's. Counting from the valence-band top, the first cell alone gave (+1/−1) at 3.29 eV. Not all of that is settled.", "At a charge of +1, it has 4 O at 1.85 to 2.09 Å. At a charge of −1, it has 4 O at 1.89 to 1.99 Å, and one O atom has moved 1.1 Å off its site. At a charge of 0 the defect has the localised electron. 40% of its orbital is on one Te, with 37% in all on two O nearby. The Te's 4 bonds to O, of 1.87 to 2.28 Å, lengthen by between 0.04 and 0.18 Å. At one O, the angle between its two bonds closes from 139° to 114°.", "From its element at 0 K, whatever else that would form, it costs 2.97 eV less.", "The following capture's numbers are only for information, and aren't settled, since the energy of one of its two charges isn't. At a charge of 0 the defect can capture a hole from the valence-band top, which frees 3.30 eV. The atoms then move, by 5.5 amu^½ Å in mass-weighted distance, and give 1.95 eV to phonons, so the emission peaks at 1.35 eV. Of that relaxation, 0.29 eV is the correction for the cell's size, mostly for the ions' polarisation beyond it. The motion and its forces are only those within the cell. By the forces that set off that motion, the phonons' mean energy is 37 meV, and so the Huang–Rhys factor is 52. That makes the band 0.64 eV wide at half its height in the cold, and 0.81 eV at 300 K. The two states' parabolas cross 0.23 eV up, which is the classical barrier to capture without light. Any error in HSE06's gap passes into these energies.", "At a charge of 0 the electron is loosely trapped. In our tests such ones came out up to 1.1 eV deeper than in HSE06, so that charge's energy and levels aren't settled. A charge more negative than 0 would be unusual for this defect, and isn't counted. Its last electrons may be trapped on the host's atoms beside it. Whether a charge more negative than 0 is stable isn't known, since that turns on an energy that this method can't give.", "These numbers aren't settled, and are only for information. The charges that came out stable are +1, 0 and −1. With the Fermi level at the valence-band top, the formation energy came out at 2.17 eV at a charge of 0 and 5.54 eV at −1. A localised carrier's energy is from an orbital of the distorted cell without it, and moves with its band edge from r²SCAN to HSE06. Counted from the valence-band top, the runs put the level (+1/0) at 3.30 eV and the level (0/−1) at 3.37 eV.", "O₂ is taken as no richer than at 1000 K and 1 bar, and all else is at 0 K. With the Fermi level less than 1.13 eV above the valence-band top its energy is below zero, so it would form until it had pushed the Fermi level back.", "Only the nearest neighbours are listed, so longer bonds may be left out. HSE06 often makes so wide a gap too narrow, by a few tenths of an eV or, in the widest, by over 2 eV, so levels may lie further from one edge or both than is given, and one just inside the true gap may be missed. The edges' error also passes into the formation energies of charged states, and of those with a shallow or localised carrier.", "Another form of this crystal is 1 meV per atom lower, so this one may be unstable to a distortion that this supercell can't hold."]}, "run_times": {"this_property": ["Our DFT code, r²SCAN single point (12 atoms, 75 k-points): 4 s on 4 vCPUs (AMD EPYC).", "Our DFT code, HSE06 single point with band energies (12 atoms, 32 k-points, bands at 2 k-points): 31 s on 16 vCPUs (Intel Xeon).", "Our DFT code, r²SCAN single point with band energies (12 atoms, 108 k-points, bands at 4 k-points): 9 s on 4 vCPUs (Intel Xeon).", "Our DFT code, r²SCAN DFPT Γ-point phonons, permittivity and Born charges with their ground state (12 atoms, 75 k-points, 75-point k-mesh for the density and further k-points of its own for the field's response): 18 s on 16 vCPUs (AMD EPYC).", "pydefect, finite-size charge corrections, 20 runs: 2 to 3 s each on 4 vCPUs (AMD EPYC), summing to 45 s.", "Its runs, timed or not, include those on the perfect crystal, and any on an element, but not those behind its hull of competing phases."]}}